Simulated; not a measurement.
{"series": "the O vacancy in a stack of nitrided SiO₂ on 4H-SiC(11-20), by its depth at interface 1, 4H-SiC(11-20) under nitrided SiO₂", "what_changes": "its depth, and with it the local bonds and strain, and the potential of any built-in field, which in a glass is an accident of this small cell", "about": "These values are gathered from the members' own records, and the series may have further members that aren't given here. A pair of members is compared in the methods that have both. The methods disagree on it if two put it in opposite orders, each by more than any stated margin, and it's otherwise too close to tell if one is within that margin. Signs are counted likewise. A percentage is null where the mean size is within the margin. Agreement between methods doesn't show that they're right.", "quantities": [{"quantity": "the level +2/+1, in eV over the valence edge of 4H-SiC", "methods_and_checks": ["Plane-wave PAW DFT, with waves that fade out about a cutoff of 510 eV and end at 561, the one k-point (¼, ¼, ¼) and 0.01 eV of Gaussian smearing. The meta-GGA r²SCAN and the screened hybrid HSE06 each relaxed all the atoms, at a fixed lattice. Each cell is a periodic stack of 200 to 350 atoms or so, and a charge's images are corrected for in a model of layered dielectrics. Each charge has the lowest form that a search found near that site with the charge kept at the defect. Where a level lies outside the stack's gap, one of its charges is only metastable, and may lie several eV over a form that gives its carrier to the bands. A layer's band edges are calculated apart, in the same functional on a k-mesh, and lined up by the potential at its inner atoms. They are the bulk material's, and lack a thin layer's confinement, though a monolayer's are those of the lone sheet. A crystal's have r²SCAN's shift from spin–orbit coupling, which nothing else has, and a glass's lie in the tails of its bands. Against 10 measured levels of dangling bonds at Si and SiC under SiO₂, HSE06 was 0.58 eV off on average (28% of the gap). That failed our check, as it did no better between like cases than predicting no change. On Si its +1/0 levels were on average 0.31 eV too low (28%), and its 0/−1 levels 0.13 eV too high (12%). On SiC those of a C adatom over a second-layer C, which may not be the measured centre, were 2.01 eV too high (62%). On the hollow site, which was tried afterwards, its +1/0 level was 0.43 eV too low (13%), and its 0/−1 level 0.92 eV too high (28%). Against 46 measured levels of main-group defects in bulk crystals, placed in the middle of such stacks' channels, HSE06 gave a value for 43, and was 0.13 eV off on average (7% of the gap). That missed our marks, but beat predicting no change between like cases. Against 24 measured levels of transition metals placed likewise, HSE06 was 0.18 eV off on average (13% of the gap). That passed our check. Against 9 measured levels in insulators, which are less surely assigned, HSE06 gave a value for 7, and was 0.54 eV off on average (8% of the insulator's calculated gap), mostly too low. That missed our marks, but beat predicting no change between like cases. Against 36 measured valence offsets at insulators, HSE06 was 0.73 eV off on average (36% of their size), mostly too low. That missed our marks, but beat predicting no change between like cases. HSE06's isotropic hyperfine couplings were a median of 22% from 9 measured ones. That missed our marks, but beat predicting no change between like cases."], "members": [{"member": "0.6 Å into the amorphous SiO₂ from interface 1, 4H-SiC(11-20) under nitrided SiO₂ (at O246, which was bonded to two Si)", "note": "In HSE06 these two charges are never the lowest together. In HSE06's charge −2 a neighbouring N has moved into the vacant site and left its own, which makes another defect. So a level between such a charge and another joins two different defects.", "HSE06": 0.33, "HISS": 0.6, "TASK": -0.08, "r²SCAN": -0.13}, {"member": "2.0 Å into the amorphous SiO₂ from interface 1, 4H-SiC(11-20) under nitrided SiO₂ (at O251, which was bonded to two Si)", "note": "In HSE06 these two charges are never the lowest together.", "HSE06": 0.59, "HISS": 0.86, "TASK": 0.17, "r²SCAN": 0.07}, {"member": "2.6 Å into the amorphous SiO₂ from interface 1, 4H-SiC(11-20) under nitrided SiO₂ (at O200, which was bonded to two Si)", "note": "In HSE06 these two charges are never the lowest together. In HSE06's charge +2 the defect's rebonding has left Si155 short of a bond, about 5 Å away and 0.7 Å into the 4H-SiC from interface 1, 4H-SiC(11-20) under nitrided SiO₂. A carrier on such an atom counts as staying at the defect, but the place given and the model of the images don't follow it there. In HSE06's charge +2 the atoms that have moved or rebonded reach nearly or right across the cell, so that form may need its own periodic images. In a cell of twice the area, charge +1 didn't stay at the defect or gave no result, so it may be bound only by the small cell.", "HSE06": 0.91, "HISS": 1.12, "TASK": 0.72, "r²SCAN": 0.47}, {"member": "3.4 Å into the amorphous SiO₂ from interface 1, 4H-SiC(11-20) under nitrided SiO₂ (at O234, which was bonded to two Si)", "note": "In HSE06 these two charges are never the lowest together.", "HSE06": 0.19, "HISS": 0.53, "TASK": -0.36, "r²SCAN": -0.34}, {"member": "4.6 Å into the amorphous SiO₂ from interface 1, 4H-SiC(11-20) under nitrided SiO₂ (at O212, which was bonded to two Si)", "note": "In HSE06 these two charges are never the lowest together.", "HSE06": 1.21, "HISS": 1.49, "TASK": 0.44, "r²SCAN": 0.61}, {"member": "5.3 Å into the amorphous SiO₂ from interface 1, 4H-SiC(11-20) under nitrided SiO₂ (at O221, which was bonded to two Si)", "note": "In HSE06 these two charges are never the lowest together.", "HSE06": 0.13, "HISS": 0.32, "TASK": -0.53, "r²SCAN": -0.46}], "agreement": {"margin": 0.05, "HISS against HSE06": {"on_each_member's_sign": {"agree": 6, "disagree": 0}, "on_each_pair's_order": {"agree": 15, "disagree": 0}, "mean_difference": 0.26, "mean_absolute_difference_as_percent_of_the_mean_size": 46.4, "mean_absolute_difference_in_changes_between_members_as_percent_of_their_mean_size": 12.3}, "TASK against HSE06": {"on_each_member's_sign": {"agree": 3, "disagree": 3}, "on_each_pair's_order": {"agree": 14, "disagree": 1}, "mean_difference": -0.5, "mean_absolute_difference_as_percent_of_the_mean_size": 89.3, "mean_absolute_difference_in_changes_between_members_as_percent_of_their_mean_size": 48.3}, "r²SCAN against HSE06": {"on_each_member's_sign": {"agree": 3, "disagree": 3}, "on_each_pair's_order": {"agree": 15, "disagree": 0}, "mean_difference": -0.523, "mean_absolute_difference_as_percent_of_the_mean_size": 93.5, "mean_absolute_difference_in_changes_between_members_as_percent_of_their_mean_size": 15.3}}}, {"quantity": "the level +2/0, in eV over the valence edge of 4H-SiC", "methods_and_checks": ["Plane-wave PAW DFT, with waves that fade out about a cutoff of 510 eV and end at 561, the one k-point (¼, ¼, ¼) and 0.01 eV of Gaussian smearing. The meta-GGA r²SCAN and the screened hybrid HSE06 each relaxed all the atoms, at a fixed lattice. Each cell is a periodic stack of 200 to 350 atoms or so, and a charge's images are corrected for in a model of layered dielectrics. Each charge has the lowest form that a search found near that site with the charge kept at the defect. Where a level lies outside the stack's gap, one of its charges is only metastable, and may lie several eV over a form that gives its carrier to the bands. A layer's band edges are calculated apart, in the same functional on a k-mesh, and lined up by the potential at its inner atoms. They are the bulk material's, and lack a thin layer's confinement, though a monolayer's are those of the lone sheet. A crystal's have r²SCAN's shift from spin–orbit coupling, which nothing else has, and a glass's lie in the tails of its bands. Against 10 measured levels of dangling bonds at Si and SiC under SiO₂, HSE06 was 0.58 eV off on average (28% of the gap). That failed our check, as it did no better between like cases than predicting no change. On Si its +1/0 levels were on average 0.31 eV too low (28%), and its 0/−1 levels 0.13 eV too high (12%). On SiC those of a C adatom over a second-layer C, which may not be the measured centre, were 2.01 eV too high (62%). On the hollow site, which was tried afterwards, its +1/0 level was 0.43 eV too low (13%), and its 0/−1 level 0.92 eV too high (28%). Against 46 measured levels of main-group defects in bulk crystals, placed in the middle of such stacks' channels, HSE06 gave a value for 43, and was 0.13 eV off on average (7% of the gap). That missed our marks, but beat predicting no change between like cases. Against 24 measured levels of transition metals placed likewise, HSE06 was 0.18 eV off on average (13% of the gap). That passed our check. Against 9 measured levels in insulators, which are less surely assigned, HSE06 gave a value for 7, and was 0.54 eV off on average (8% of the insulator's calculated gap), mostly too low. That missed our marks, but beat predicting no change between like cases. Against 36 measured valence offsets at insulators, HSE06 was 0.73 eV off on average (36% of their size), mostly too low. That missed our marks, but beat predicting no change between like cases. HSE06's isotropic hyperfine couplings were a median of 22% from 9 measured ones. That missed our marks, but beat predicting no change between like cases."], "members": [{"member": "0.6 Å into the amorphous SiO₂ from interface 1, 4H-SiC(11-20) under nitrided SiO₂ (at O246, which was bonded to two Si)", "note": "In HSE06's charge −2 a neighbouring N has moved into the vacant site and left its own, which makes another defect. So a level between such a charge and another joins two different defects.", "HSE06": 0.24, "HISS": 0.51, "TASK": -0.16, "r²SCAN": -0.14}, {"member": "2.0 Å into the amorphous SiO₂ from interface 1, 4H-SiC(11-20) under nitrided SiO₂ (at O251, which was bonded to two Si)", "HSE06": -0.13, "HISS": 0.16, "TASK": -0.45, "r²SCAN": -0.53}, {"member": "2.6 Å into the amorphous SiO₂ from interface 1, 4H-SiC(11-20) under nitrided SiO₂ (at O200, which was bonded to two Si)", "note": "In HSE06's charge +2 the defect's rebonding has left Si155 short of a bond, about 5 Å away and 0.7 Å into the 4H-SiC from interface 1, 4H-SiC(11-20) under nitrided SiO₂. A carrier on such an atom counts as staying at the defect, but the place given and the model of the images don't follow it there. In HSE06's charge +2 the atoms that have moved or rebonded reach nearly or right across the cell, so that form may need its own periodic images. In a cell of twice the area, charge +1 didn't stay at the defect or gave no result, so it may be bound only by the small cell.", "HSE06": -0.22, "HISS": -0.01, "TASK": -0.65, "r²SCAN": -0.6}, {"member": "3.4 Å into the amorphous SiO₂ from interface 1, 4H-SiC(11-20) under nitrided SiO₂ (at O234, which was bonded to two Si)", "HSE06": -0.36, "HISS": -0.05, "TASK": -0.79, "r²SCAN": -0.78}, {"member": "4.6 Å into the amorphous SiO₂ from interface 1, 4H-SiC(11-20) under nitrided SiO₂ (at O212, which was bonded to two Si)", "HSE06": -0.01, "HISS": 0.29, "TASK": -0.72, "r²SCAN": -0.49}, {"member": "5.3 Å into the amorphous SiO₂ from interface 1, 4H-SiC(11-20) under nitrided SiO₂ (at O221, which was bonded to two Si)", "HSE06": -0.38, "HISS": -0.12, "TASK": -0.86, "r²SCAN": -0.87}], "agreement": {"margin": 0.05, "HISS against HSE06": {"on_each_member's_sign": {"agree": 2, "disagree": 1, "too_close_to_tell": 3}, "on_each_pair's_order": {"agree": 13, "disagree": 0, "too_close_to_tell": 2}, "mean_difference": 0.273, "mean_absolute_difference_as_percent_of_the_mean_size": 122.4, "mean_absolute_difference_in_changes_between_members_as_percent_of_their_mean_size": 15.1}, "TASK against HSE06": {"on_each_member's_sign": {"agree": 4, "disagree": 1, "too_close_to_tell": 1}, "on_each_pair's_order": {"agree": 12, "disagree": 2, "too_close_to_tell": 1}, "mean_difference": -0.462, "mean_absolute_difference_as_percent_of_the_mean_size": 206.7, "mean_absolute_difference_in_changes_between_members_as_percent_of_their_mean_size": 51.7}, "r²SCAN against HSE06": {"on_each_member's_sign": {"agree": 4, "disagree": 1, "too_close_to_tell": 1}, "on_each_pair's_order": {"agree": 13, "disagree": 0, "too_close_to_tell": 2}, "mean_difference": -0.425, "mean_absolute_difference_as_percent_of_the_mean_size": 190.3, "mean_absolute_difference_in_changes_between_members_as_percent_of_their_mean_size": 20.5}}}, {"quantity": "the level +1/0, in eV over the valence edge of 4H-SiC", "methods_and_checks": ["Plane-wave PAW DFT, with waves that fade out about a cutoff of 510 eV and end at 561, the one k-point (¼, ¼, ¼) and 0.01 eV of Gaussian smearing. The meta-GGA r²SCAN and the screened hybrid HSE06 each relaxed all the atoms, at a fixed lattice. Each cell is a periodic stack of 200 to 350 atoms or so, and a charge's images are corrected for in a model of layered dielectrics. Each charge has the lowest form that a search found near that site with the charge kept at the defect. Where a level lies outside the stack's gap, one of its charges is only metastable, and may lie several eV over a form that gives its carrier to the bands. A layer's band edges are calculated apart, in the same functional on a k-mesh, and lined up by the potential at its inner atoms. They are the bulk material's, and lack a thin layer's confinement, though a monolayer's are those of the lone sheet. A crystal's have r²SCAN's shift from spin–orbit coupling, which nothing else has, and a glass's lie in the tails of its bands. Against 10 measured levels of dangling bonds at Si and SiC under SiO₂, HSE06 was 0.58 eV off on average (28% of the gap). That failed our check, as it did no better between like cases than predicting no change. On Si its +1/0 levels were on average 0.31 eV too low (28%), and its 0/−1 levels 0.13 eV too high (12%). On SiC those of a C adatom over a second-layer C, which may not be the measured centre, were 2.01 eV too high (62%). On the hollow site, which was tried afterwards, its +1/0 level was 0.43 eV too low (13%), and its 0/−1 level 0.92 eV too high (28%). Against 46 measured levels of main-group defects in bulk crystals, placed in the middle of such stacks' channels, HSE06 gave a value for 43, and was 0.13 eV off on average (7% of the gap). That missed our marks, but beat predicting no change between like cases. Against 24 measured levels of transition metals placed likewise, HSE06 was 0.18 eV off on average (13% of the gap). That passed our check. Against 9 measured levels in insulators, which are less surely assigned, HSE06 gave a value for 7, and was 0.54 eV off on average (8% of the insulator's calculated gap), mostly too low. That missed our marks, but beat predicting no change between like cases. Against 36 measured valence offsets at insulators, HSE06 was 0.73 eV off on average (36% of their size), mostly too low. That missed our marks, but beat predicting no change between like cases. HSE06's isotropic hyperfine couplings were a median of 22% from 9 measured ones. That missed our marks, but beat predicting no change between like cases."], "members": [{"member": "0.6 Å into the amorphous SiO₂ from interface 1, 4H-SiC(11-20) under nitrided SiO₂ (at O246, which was bonded to two Si)", "note": "In HSE06 these two charges are never the lowest together. In HSE06's charge −2 a neighbouring N has moved into the vacant site and left its own, which makes another defect. So a level between such a charge and another joins two different defects.", "HSE06": 0.15, "HISS": 0.42, "TASK": -0.24, "r²SCAN": -0.14}, {"member": "2.0 Å into the amorphous SiO₂ from interface 1, 4H-SiC(11-20) under nitrided SiO₂ (at O251, which was bonded to two Si)", "note": "In HSE06 these two charges are never the lowest together.", "HSE06": -0.84, "HISS": -0.54, "TASK": -1.07, "r²SCAN": -1.13}, {"member": "2.6 Å into the amorphous SiO₂ from interface 1, 4H-SiC(11-20) under nitrided SiO₂ (at O200, which was bonded to two Si)", "note": "In HSE06 these two charges are never the lowest together. In HSE06's charge +2 the defect's rebonding has left Si155 short of a bond, about 5 Å away and 0.7 Å into the 4H-SiC from interface 1, 4H-SiC(11-20) under nitrided SiO₂. A carrier on such an atom counts as staying at the defect, but the place given and the model of the images don't follow it there. In HSE06's charge +2 the atoms that have moved or rebonded reach nearly or right across the cell, so that form may need its own periodic images. In a cell of twice the area, charge +1 didn't stay at the defect or gave no result, so it may be bound only by the small cell.", "HSE06": -1.36, "HISS": -1.14, "TASK": -2.02, "r²SCAN": -1.67}, {"member": "3.4 Å into the amorphous SiO₂ from interface 1, 4H-SiC(11-20) under nitrided SiO₂ (at O234, which was bonded to two Si)", "note": "In HSE06 these two charges are never the lowest together.", "HSE06": -0.91, "HISS": -0.63, "TASK": -1.21, "r²SCAN": -1.23}, {"member": "4.6 Å into the amorphous SiO₂ from interface 1, 4H-SiC(11-20) under nitrided SiO₂ (at O212, which was bonded to two Si)", "note": "In HSE06 these two charges are never the lowest together.", "HSE06": -1.23, "HISS": -0.91, "TASK": -1.87, "r²SCAN": -1.59}, {"member": "5.3 Å into the amorphous SiO₂ from interface 1, 4H-SiC(11-20) under nitrided SiO₂ (at O221, which was bonded to two Si)", "note": "In HSE06 these two charges are never the lowest together.", "HSE06": -0.88, "HISS": -0.55, "TASK": -1.19, "r²SCAN": -1.28}], "agreement": {"margin": 0.05, "HISS against HSE06": {"on_each_member's_sign": {"agree": 6, "disagree": 0}, "on_each_pair's_order": {"agree": 13, "disagree": 0, "too_close_to_tell": 2}, "mean_difference": 0.287, "mean_absolute_difference_as_percent_of_the_mean_size": 32.0, "mean_absolute_difference_in_changes_between_members_as_percent_of_their_mean_size": 8.2}, "TASK against HSE06": {"on_each_member's_sign": {"agree": 5, "disagree": 1}, "on_each_pair's_order": {"agree": 13, "disagree": 0, "too_close_to_tell": 2}, "mean_difference": -0.422, "mean_absolute_difference_as_percent_of_the_mean_size": 47.1, "mean_absolute_difference_in_changes_between_members_as_percent_of_their_mean_size": 37.1}, "r²SCAN against HSE06": {"on_each_member's_sign": {"agree": 5, "disagree": 1}, "on_each_pair's_order": {"agree": 13, "disagree": 0, "too_close_to_tell": 2}, "mean_difference": -0.328, "mean_absolute_difference_as_percent_of_the_mean_size": 36.7, "mean_absolute_difference_in_changes_between_members_as_percent_of_their_mean_size": 8.8}}}, {"quantity": "the formation energy of charge +2, in eV, with atoms exchanged with their elements and the Fermi level at the valence edge of 4H-SiC", "methods_and_checks": ["Plane-wave PAW DFT, with waves that fade out about a cutoff of 510 eV and end at 561, the one k-point (¼, ¼, ¼) and 0.01 eV of Gaussian smearing. The meta-GGA r²SCAN and the screened hybrid HSE06 each relaxed all the atoms, at a fixed lattice. Each cell is a periodic stack of 200 to 350 atoms or so, and a charge's images are corrected for in a model of layered dielectrics. Each charge has the lowest form that a search found near that site with the charge kept at the defect. Where a level lies outside the stack's gap, one of its charges is only metastable, and may lie several eV over a form that gives its carrier to the bands. A layer's band edges are calculated apart, in the same functional on a k-mesh, and lined up by the potential at its inner atoms. They are the bulk material's, and lack a thin layer's confinement, though a monolayer's are those of the lone sheet. A crystal's have r²SCAN's shift from spin–orbit coupling, which nothing else has, and a glass's lie in the tails of its bands. Against 10 measured levels of dangling bonds at Si and SiC under SiO₂, HSE06 was 0.58 eV off on average (28% of the gap). That failed our check, as it did no better between like cases than predicting no change. On Si its +1/0 levels were on average 0.31 eV too low (28%), and its 0/−1 levels 0.13 eV too high (12%). On SiC those of a C adatom over a second-layer C, which may not be the measured centre, were 2.01 eV too high (62%). On the hollow site, which was tried afterwards, its +1/0 level was 0.43 eV too low (13%), and its 0/−1 level 0.92 eV too high (28%). Against 46 measured levels of main-group defects in bulk crystals, placed in the middle of such stacks' channels, HSE06 gave a value for 43, and was 0.13 eV off on average (7% of the gap). That missed our marks, but beat predicting no change between like cases. Against 24 measured levels of transition metals placed likewise, HSE06 was 0.18 eV off on average (13% of the gap). That passed our check. Against 9 measured levels in insulators, which are less surely assigned, HSE06 gave a value for 7, and was 0.54 eV off on average (8% of the insulator's calculated gap), mostly too low. That missed our marks, but beat predicting no change between like cases. Against 36 measured valence offsets at insulators, HSE06 was 0.73 eV off on average (36% of their size), mostly too low. That missed our marks, but beat predicting no change between like cases. HSE06's isotropic hyperfine couplings were a median of 22% from 9 measured ones. That missed our marks, but beat predicting no change between like cases."], "members": [{"member": "0.6 Å into the amorphous SiO₂ from interface 1, 4H-SiC(11-20) under nitrided SiO₂ (at O246, which was bonded to two Si)", "note": "In HSE06's charge −2 a neighbouring N has moved into the vacant site and left its own, which makes another defect. So a level between such a charge and another joins two different defects.", "HSE06": 5.34, "HISS": 5.21, "r²SCAN": 6.3}, {"member": "2.0 Å into the amorphous SiO₂ from interface 1, 4H-SiC(11-20) under nitrided SiO₂ (at O251, which was bonded to two Si)", "HSE06": 5.63, "HISS": 5.48, "r²SCAN": 6.63}, {"member": "2.6 Å into the amorphous SiO₂ from interface 1, 4H-SiC(11-20) under nitrided SiO₂ (at O200, which was bonded to two Si)", "note": "In HSE06's charge +2 the defect's rebonding has left Si155 short of a bond, about 5 Å away and 0.7 Å into the 4H-SiC from interface 1, 4H-SiC(11-20) under nitrided SiO₂. A carrier on such an atom counts as staying at the defect, but the place given and the model of the images don't follow it there. In HSE06's charge +2 the atoms that have moved or rebonded reach nearly or right across the cell, so that form may need its own periodic images. In a cell of twice the area, charge +1 didn't stay at the defect or gave no result, so it may be bound only by the small cell.", "HSE06": 5.69, "HISS": 5.65, "r²SCAN": 6.61}, {"member": "3.4 Å into the amorphous SiO₂ from interface 1, 4H-SiC(11-20) under nitrided SiO₂ (at O234, which was bonded to two Si)", "HSE06": 6.35, "HISS": 6.16, "r²SCAN": 7.38}, {"member": "4.6 Å into the amorphous SiO₂ from interface 1, 4H-SiC(11-20) under nitrided SiO₂ (at O212, which was bonded to two Si)", "HSE06": 5.31, "HISS": 5.14, "r²SCAN": 6.45}, {"member": "5.3 Å into the amorphous SiO₂ from interface 1, 4H-SiC(11-20) under nitrided SiO₂ (at O221, which was bonded to two Si)", "HSE06": 6.43, "HISS": 6.31, "r²SCAN": 7.6}], "agreement": {"margin": 0.05, "all methods": {"on_each_member's_sign": {"agree": 6, "disagree": 0}, "on_each_pair's_order": {"agree": 13, "disagree": 1, "too_close_to_tell": 1}}, "HISS against HSE06": {"on_each_member's_sign": {"agree": 6, "disagree": 0}, "on_each_pair's_order": {"agree": 14, "disagree": 0, "too_close_to_tell": 1}, "mean_difference": -0.133, "mean_absolute_difference_as_percent_of_the_mean_size": 2.3, "mean_absolute_difference_in_changes_between_members_as_percent_of_their_mean_size": 10.6}, "r²SCAN against HSE06": {"on_each_member's_sign": {"agree": 6, "disagree": 0}, "on_each_pair's_order": {"agree": 13, "disagree": 0, "too_close_to_tell": 2}, "mean_difference": 1.04, "mean_absolute_difference_as_percent_of_the_mean_size": 17.9, "mean_absolute_difference_in_changes_between_members_as_percent_of_their_mean_size": 20.9}}}, {"quantity": "the formation energy of charge +1, in eV, with atoms exchanged with their elements and the Fermi level at the valence edge of 4H-SiC", "methods_and_checks": ["Plane-wave PAW DFT, with waves that fade out about a cutoff of 510 eV and end at 561, the one k-point (¼, ¼, ¼) and 0.01 eV of Gaussian smearing. The meta-GGA r²SCAN and the screened hybrid HSE06 each relaxed all the atoms, at a fixed lattice. Each cell is a periodic stack of 200 to 350 atoms or so, and a charge's images are corrected for in a model of layered dielectrics. Each charge has the lowest form that a search found near that site with the charge kept at the defect. Where a level lies outside the stack's gap, one of its charges is only metastable, and may lie several eV over a form that gives its carrier to the bands. A layer's band edges are calculated apart, in the same functional on a k-mesh, and lined up by the potential at its inner atoms. They are the bulk material's, and lack a thin layer's confinement, though a monolayer's are those of the lone sheet. A crystal's have r²SCAN's shift from spin–orbit coupling, which nothing else has, and a glass's lie in the tails of its bands. Against 10 measured levels of dangling bonds at Si and SiC under SiO₂, HSE06 was 0.58 eV off on average (28% of the gap). That failed our check, as it did no better between like cases than predicting no change. On Si its +1/0 levels were on average 0.31 eV too low (28%), and its 0/−1 levels 0.13 eV too high (12%). On SiC those of a C adatom over a second-layer C, which may not be the measured centre, were 2.01 eV too high (62%). On the hollow site, which was tried afterwards, its +1/0 level was 0.43 eV too low (13%), and its 0/−1 level 0.92 eV too high (28%). Against 46 measured levels of main-group defects in bulk crystals, placed in the middle of such stacks' channels, HSE06 gave a value for 43, and was 0.13 eV off on average (7% of the gap). That missed our marks, but beat predicting no change between like cases. Against 24 measured levels of transition metals placed likewise, HSE06 was 0.18 eV off on average (13% of the gap). That passed our check. Against 9 measured levels in insulators, which are less surely assigned, HSE06 gave a value for 7, and was 0.54 eV off on average (8% of the insulator's calculated gap), mostly too low. That missed our marks, but beat predicting no change between like cases. Against 36 measured valence offsets at insulators, HSE06 was 0.73 eV off on average (36% of their size), mostly too low. That missed our marks, but beat predicting no change between like cases. HSE06's isotropic hyperfine couplings were a median of 22% from 9 measured ones. That missed our marks, but beat predicting no change between like cases."], "members": [{"member": "0.6 Å into the amorphous SiO₂ from interface 1, 4H-SiC(11-20) under nitrided SiO₂ (at O246, which was bonded to two Si)", "note": "In HSE06's charge −2 a neighbouring N has moved into the vacant site and left its own, which makes another defect. So a level between such a charge and another joins two different defects.", "HSE06": 5.67, "HISS": 5.81, "r²SCAN": 6.17}, {"member": "2.0 Å into the amorphous SiO₂ from interface 1, 4H-SiC(11-20) under nitrided SiO₂ (at O251, which was bonded to two Si)", "HSE06": 6.23, "HISS": 6.35, "r²SCAN": 6.7}, {"member": "2.6 Å into the amorphous SiO₂ from interface 1, 4H-SiC(11-20) under nitrided SiO₂ (at O200, which was bonded to two Si)", "note": "In HSE06's charge +2 the defect's rebonding has left Si155 short of a bond, about 5 Å away and 0.7 Å into the 4H-SiC from interface 1, 4H-SiC(11-20) under nitrided SiO₂. A carrier on such an atom counts as staying at the defect, but the place given and the model of the images don't follow it there. In HSE06's charge +2 the atoms that have moved or rebonded reach nearly or right across the cell, so that form may need its own periodic images. In a cell of twice the area, charge +1 didn't stay at the defect or gave no result, so it may be bound only by the small cell.", "HSE06": 6.6, "HISS": 6.76, "r²SCAN": 7.08}, {"member": "3.4 Å into the amorphous SiO₂ from interface 1, 4H-SiC(11-20) under nitrided SiO₂ (at O234, which was bonded to two Si)", "HSE06": 6.54, "HISS": 6.69, "r²SCAN": 7.05}, {"member": "4.6 Å into the amorphous SiO₂ from interface 1, 4H-SiC(11-20) under nitrided SiO₂ (at O212, which was bonded to two Si)", "HSE06": 6.52, "HISS": 6.64, "r²SCAN": 7.06}, {"member": "5.3 Å into the amorphous SiO₂ from interface 1, 4H-SiC(11-20) under nitrided SiO₂ (at O221, which was bonded to two Si)", "HSE06": 6.56, "HISS": 6.63, "r²SCAN": 7.13}], "agreement": {"margin": 0.05, "all methods": {"on_each_member's_sign": {"agree": 6, "disagree": 0}, "on_each_pair's_order": {"agree": 9, "disagree": 1, "too_close_to_tell": 5}}, "HISS against HSE06": {"on_each_member's_sign": {"agree": 6, "disagree": 0}, "on_each_pair's_order": {"agree": 11, "disagree": 0, "too_close_to_tell": 4}, "mean_difference": 0.127, "mean_absolute_difference_as_percent_of_the_mean_size": 2.0, "mean_absolute_difference_in_changes_between_members_as_percent_of_their_mean_size": 9.9}, "r²SCAN against HSE06": {"on_each_member's_sign": {"agree": 6, "disagree": 0}, "on_each_pair's_order": {"agree": 9, "disagree": 0, "too_close_to_tell": 6}, "mean_difference": 0.512, "mean_absolute_difference_as_percent_of_the_mean_size": 8.1, "mean_absolute_difference_in_changes_between_members_as_percent_of_their_mean_size": 12.2}}}, {"quantity": "the formation energy of charge 0, in eV, with atoms exchanged with their elements", "methods_and_checks": ["Plane-wave PAW DFT, with waves that fade out about a cutoff of 510 eV and end at 561, the one k-point (¼, ¼, ¼) and 0.01 eV of Gaussian smearing. The meta-GGA r²SCAN and the screened hybrid HSE06 each relaxed all the atoms, at a fixed lattice. Each cell is a periodic stack of 200 to 350 atoms or so, and a charge's images are corrected for in a model of layered dielectrics. Each charge has the lowest form that a search found near that site with the charge kept at the defect. Where a level lies outside the stack's gap, one of its charges is only metastable, and may lie several eV over a form that gives its carrier to the bands. A layer's band edges are calculated apart, in the same functional on a k-mesh, and lined up by the potential at its inner atoms. They are the bulk material's, and lack a thin layer's confinement, though a monolayer's are those of the lone sheet. A crystal's have r²SCAN's shift from spin–orbit coupling, which nothing else has, and a glass's lie in the tails of its bands. Against 10 measured levels of dangling bonds at Si and SiC under SiO₂, HSE06 was 0.58 eV off on average (28% of the gap). That failed our check, as it did no better between like cases than predicting no change. On Si its +1/0 levels were on average 0.31 eV too low (28%), and its 0/−1 levels 0.13 eV too high (12%). On SiC those of a C adatom over a second-layer C, which may not be the measured centre, were 2.01 eV too high (62%). On the hollow site, which was tried afterwards, its +1/0 level was 0.43 eV too low (13%), and its 0/−1 level 0.92 eV too high (28%). Against 46 measured levels of main-group defects in bulk crystals, placed in the middle of such stacks' channels, HSE06 gave a value for 43, and was 0.13 eV off on average (7% of the gap). That missed our marks, but beat predicting no change between like cases. Against 24 measured levels of transition metals placed likewise, HSE06 was 0.18 eV off on average (13% of the gap). That passed our check. Against 9 measured levels in insulators, which are less surely assigned, HSE06 gave a value for 7, and was 0.54 eV off on average (8% of the insulator's calculated gap), mostly too low. That missed our marks, but beat predicting no change between like cases. Against 36 measured valence offsets at insulators, HSE06 was 0.73 eV off on average (36% of their size), mostly too low. That missed our marks, but beat predicting no change between like cases. HSE06's isotropic hyperfine couplings were a median of 22% from 9 measured ones. That missed our marks, but beat predicting no change between like cases."], "members": [{"member": "0.6 Å into the amorphous SiO₂ from interface 1, 4H-SiC(11-20) under nitrided SiO₂ (at O246, which was bonded to two Si)", "note": "In HSE06's charge −2 a neighbouring N has moved into the vacant site and left its own, which makes another defect. So a level between such a charge and another joins two different defects.", "HSE06": 5.83, "HISS": 6.23, "r²SCAN": 6.03}, {"member": "2.0 Å into the amorphous SiO₂ from interface 1, 4H-SiC(11-20) under nitrided SiO₂ (at O251, which was bonded to two Si)", "HSE06": 5.38, "HISS": 5.81, "r²SCAN": 5.58}, {"member": "2.6 Å into the amorphous SiO₂ from interface 1, 4H-SiC(11-20) under nitrided SiO₂ (at O200, which was bonded to two Si)", "note": "In HSE06's charge +2 the defect's rebonding has left Si155 short of a bond, about 5 Å away and 0.7 Å into the 4H-SiC from interface 1, 4H-SiC(11-20) under nitrided SiO₂. A carrier on such an atom counts as staying at the defect, but the place given and the model of the images don't follow it there. In HSE06's charge +2 the atoms that have moved or rebonded reach nearly or right across the cell, so that form may need its own periodic images. In a cell of twice the area, charge +1 didn't stay at the defect or gave no result, so it may be bound only by the small cell.", "HSE06": 5.25, "HISS": 5.62, "r²SCAN": 5.42}, {"member": "3.4 Å into the amorphous SiO₂ from interface 1, 4H-SiC(11-20) under nitrided SiO₂ (at O234, which was bonded to two Si)", "HSE06": 5.63, "HISS": 6.06, "r²SCAN": 5.82}, {"member": "4.6 Å into the amorphous SiO₂ from interface 1, 4H-SiC(11-20) under nitrided SiO₂ (at O212, which was bonded to two Si)", "HSE06": 5.29, "HISS": 5.72, "r²SCAN": 5.47}, {"member": "5.3 Å into the amorphous SiO₂ from interface 1, 4H-SiC(11-20) under nitrided SiO₂ (at O221, which was bonded to two Si)", "HSE06": 5.68, "HISS": 6.07, "r²SCAN": 5.85}], "agreement": {"margin": 0.05, "all methods": {"on_each_member's_sign": {"agree": 6, "disagree": 0}, "on_each_pair's_order": {"agree": 13, "disagree": 0, "too_close_to_tell": 2}}, "HISS against HSE06": {"on_each_member's_sign": {"agree": 6, "disagree": 0}, "on_each_pair's_order": {"agree": 13, "disagree": 0, "too_close_to_tell": 2}, "mean_difference": 0.408, "mean_absolute_difference_as_percent_of_the_mean_size": 7.4, "mean_absolute_difference_in_changes_between_members_as_percent_of_their_mean_size": 10.4}, "r²SCAN against HSE06": {"on_each_member's_sign": {"agree": 6, "disagree": 0}, "on_each_pair's_order": {"agree": 13, "disagree": 0, "too_close_to_tell": 2}, "mean_difference": 0.185, "mean_absolute_difference_as_percent_of_the_mean_size": 3.4, "mean_absolute_difference_in_changes_between_members_as_percent_of_their_mean_size": 5.8}}}]}